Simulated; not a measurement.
{"formula": "Rb2Ni2ZrSe4", "space_group": "P-1", "property": "band gap", "method": {"name": "HSE06, without phonons or spin–orbit coupling", "program": "dft", "known_error": "In our tests on 44 magnetic insulators of 3d metals, HSE06 missed the measured gap, mostly an edge of absorption, by 0.7 eV on average, and was usually too wide."}, "notes": ["Whether the gap is direct is judged in the zone of the magnetic cell, which is twice as large as the crystal's primitive cell and folds its bands.", "HSE06 can open a false gap in a magnetic chalcogenide, pnictide or intermetallic compound of V, Cr, Fe, Co or Ni that is really a metal, or make a real gap far too wide: in one of our tests three times the measured one.", "The remaining notes are on the crystal's structure and ground state.", "r²SCAN can give a metal moments that are too large, or that the real one lacks, and can choose the wrong order."], "caution": "The crystal's structure or ground state is in some doubt; see the notes after the results.", "values": {"band_gap_eV": 0.5, "gap_type": "direct", "least_direct_gap_eV": 0.5}, "structure": {"cell": {"a": 3.909, "b": 7.508, "c": 8.096, "alpha": 107.62, "beta": 90.52, "gamma": 104.92}, "sites": [["Rb", "2i", 0.1395, 0.2676, 0.5571], ["Ni", "2i", 0.3509, 0.6233, 0.0083], ["Zr", "1a", 0, 0, 0], ["Se", "2i", 0.1723, 0.3894, 0.1718], ["Se", "2i", 0.4767, 0.9536, 0.2177]], "relaxed_in": "r²SCAN", "starting_structure": "a calculated one from the Alexandria database"}, "ground_state": {"method": "r²SCAN", "program": "dft", "energy_above_hull_meV_per_atom": 55, "band_gap_eV": 0.0, "magnetic_order": "antiferromagnetic"}, "notes_on_the_results": {"notes": ["The structure was relaxed as a metal's, since r²SCAN leaves it no gap.", "The remaining notes are on the crystal's structure and ground state.", "The crystal's relaxation began in space group C2/m with 9 atoms in the primitive cell, and didn't keep that symmetry.", "Against the structure on which the magnetic orders were first compared, the lowest one's relaxation shifts atoms by up to 0.15 Å.", "The ground state's bands, in r²SCAN, touch or overlap only slightly, and that functional can close a real gap."]}, "run_times": {"this_property": ["HSE06 single point with band energies, 3 runs (18 atoms, 36 k-points, bands at 7 k-points, spin-polarised): 2.4 to 4.5 min each on 32 vCPUs (Intel Xeon), summing to 11 min.", "PBEsol+U single point, 2 runs (18 atoms, 8 k-points, spin-polarised): 30 to 33 s each on 4 vCPUs (Intel Xeon).", "PBEsol+U search for the lowest filling of the orbitals (18 atoms, 8 k-points, spin-polarised, light settings): 2.9 min on 4 vCPUs (Intel Xeon).", "Together these used 6.2 vCPU-hours."]}}